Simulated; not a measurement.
{"fragment": "SiCl2F", "formula": "SiCl2F", "face": "PtSi(011)", "about": "Part of a network of reactions for the thermal atomic layer deposition of PtSi on itself. The slab was cut from the crystal at rev-vdW-DF2's lattice (a = 5.657, b = 3.626, c = 5.967 Å), and is 8.2 Å thick, with its lowest 50% of atoms held and Si outermost. In rev-vdW-DF2 it had the lowest surface energy of 37 endings of 9 low-index faces that aren't polar, each in its smallest cell, at chemical potentials midway between those of the film's equilibria with its two neighbouring solids. In rev-vdW-DF2's tests of this slab with Cl, CO and an adatom, a finer k-mesh than the energies' moved an energy of adsorption by up to 0.02 eV (1.4%), and more held layers by 0.11 eV (9.7%), where the percentages are of those energies' mean size.", "method": "Plane-wave PAW DFT. rev-vdW-DF2 made the structures and vibrations, from starts that learned potentials proposed, and r²SCAN+rVV10, optB88-vdW and RPBE are single points on those structures. optB88-vdW is close kin to rev-vdW-DF2, so their agreement shows little, and RPBE has no dispersion, so it binds large fragments too weakly. A star marks what is adsorbed. Each fragment is alone in its cell on a clean face, where a film that grows is crowded and rough. Energies are electronic, with no zero-point energy unless they say so. The slab is Pt48Si48, with its lowest 48 atoms held, in a cell of 1.58 nm² by 25 Å, with a dipole correction. Its k-mesh is 2×2 shifted for structures and 2×2 shifted for energies, which are extrapolated from a Gaussian smearing of 0.2 eV. Each energy had a search for lower electronic states. rev-vdW-DF2's also tested for a magnet, and the other methods have spin only where it found one. Free molecules and solids were relaxed in rev-vdW-DF2 too, in cells and meshes of their own, and each method has one cutoff for them and the slab. Atoms count as bonded within 1.22 times the sum of their covalent radii plus 0.1 Å, and hollows of different stacking aren't told apart. Wavenumbers are with the slab held still, so by the reduced mass the stretch of a bond to one of its atoms is too low, by up to about half where that atom is much the lighter.", "search": "The learned potential PET-MAD relaxed 112 starts, which were made by docking it at random sites. It then tried 64 changes to the lowest. Another learned potential relaxed 144 more starts. DFT relaxed 5 of the proposed structures.", "known_errors": ["Against 9 binding energies of H, O and small molecules on Ru, Rh and Ir, derived from measurements, the mean absolute error was 0.33 eV (29% of the mean size) in rev-vdW-DF2, 0.49 (43%) in r²SCAN+rVV10, 0.33 (29%) in optB88-vdW and 0.29 (25%) in RPBE. In rev-vdW-DF2, all of them were too strong. RPBE's error is mostly that of NH₃ and two alkanes, which it binds too weakly or not at all. In rev-vdW-DF2, 7 differences between them of over 0.2 eV (0.61 on average) were 25% off, and 100% had the right sign. So rev-vdW-DF2 missed our pass mark (0.2 eV and 25%, with differences under 50% off and 85% right in sign). Trends between faces are barely tested. No measured case had a halogen, a precursor or a large ligand, or was on Mo or a compound.", "A random 75 early fragments were searched again, about three times as hard and from another seed. In rev-vdW-DF2 that found a state over 0.1 eV lower (3% of a mean formation energy) in 6 of them, by at most 0.8 eV. The larger ones among them had had about 50 to 65 starts on PET-MAD, where later ones have 112."], "first_starts_that_became_something_else_on_PET-MAD": {"SiClF* + Cl*": 11, "SiCl2* + F*": 2}, "formation_energy_eV": {"reaction": "HF(g) + SiH4(g) + 2 HCl(g) → SiCl2F* + 3.5 H2(g)", "rev-vdW-DF2": -3.85, "r²SCAN+rVV10": -4.17, "optB88-vdW": -4.01, "RPBE": -3.01, "range": "1.16 eV, 31% of their mean size (0.32 eV without RPBE)", "signs": "agree"}, "in_rev-vdW-DF2": {"bonded": "Si to 1 Si", "bonds_to_the_slab_Å": {"Si2–Si(s)": [2.34]}, "own_bonds_Å": {"F1–Si2": 1.6, "Si2–Cl3": 2.05, "Si2–Cl4": 2.06}, "bader_charge_e": -0.19, "bader_charges_e": {"F1": -0.85, "Si2": 2.13, "Cl3": -0.74, "Cl4": -0.73}, "work_function_eV": {"clean": 5.07, "with_it": 5.28}, "largest_move_of_a_slab_atom_Å": 0.08, "wavenumbers_cm-1": "12 29 31 97 103 152 184 237 326 512 557 849", "structure_Å": "F1 0.00 0.00 2.85; Si2 -0.32 -1.43 2.20; Cl3 1.30 -2.63 2.59; Cl4 -1.96 -2.19 3.19; Si(s) -0.77 -1.19 -0.08"}, "run_times": ["a search for a fragment's poses with the learned potential PET-MAD (100 atoms): 677 s on 16 vCPUs (Intel Xeon).", "relaxations with a learned potential, and not DFT (100 atoms): 20 s on one shared H100.", "rev-vdW-DF2 relaxation of a slab, 6 runs (96 to 100 atoms): 43 to 618 s each on 16 vCPUs (AMD EPYC, Intel Xeon).", "rev-vdW-DF2 single point on a slab, with a search for lower electronic states, 3 runs (96 to 100 atoms): 25 to 295 s each on 16 vCPUs (AMD EPYC).", "r²SCAN+rVV10 single point on a slab, with a search for lower electronic states, 2 runs (96 to 100 atoms): 137 to 376 s each on 16 vCPUs (AMD EPYC, Intel Xeon).", "optB88-vdW single point on a slab, with a search for lower electronic states, 2 runs (96 to 100 atoms): 39 to 42 s each on 16 vCPUs (AMD EPYC).", "RPBE single point on a slab, with a search for lower electronic states, 2 runs (96 to 100 atoms): 25 to 37 s each on 16 vCPUs (AMD EPYC, Intel Xeon).", "rev-vdW-DF2 force constants of an adsorbate by finite differences in the DFT code (100 atoms): 1,184 s on 16 vCPUs (Intel Xeon)."]}